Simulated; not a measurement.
{"formula": "CaSc2TiO6", "space_group": "R3", "property": "point defect", "of": {"defect": "Al on Ti's site"}, "method": {"name": "HSE06 supercell at one k-point, with the atoms held where r²SCAN left them after a search in PBEsol, and corrected for its size", "program": "VASP 6.6.1, with our DFT code for the band gap and the permittivities, and pydefect 0.10.1 for the correction", "known_error": "Only two deep acceptors' levels were checked, which were 0.06 and 0.13 eV deeper than measured; it binds localised holes less deeply than our study in r²SCAN, by up to 2 eV in the widest gaps."}, "notes": ["Charges from +3 to −1 were calculated, in a supercell of 60 atoms whose images lie 9.5 Å apart. There, at one mean-value k-point, away from Γ, VASP relaxed 18 defect structures with PBEsol, and then, with r²SCAN, the best at each charge that the defect held. A relaxation stops, often at its first step in the second functional, once it is predicted to gain under 4 meV more in the first or 8 meV in the second, and that gain is counted. One that runs out of steps may have up to 50 meV left. The size correction (after Kumagai and Oba) uses a static permittivity of 21 to 22 by axis.", "This Al has no valence electron left to give once the defect's charge is −1, so at +1 the further holes are on the host's atoms. Only the nearest neighbours are listed, so longer bonds may be left out.", "In such a compound of Ti, HSE06's gap may be too wide as well as too narrow, and the levels' depths err with it.", "The remaining notes are on the crystal's structure and ground state.", "In a wide-gap oxide of Ti, V, Nb, Ta, Mo or W, the gap in r²SCAN is typically 0 to 15% below the measured edge of absorption, by our tests."], "caution": "Some of these results are doubtful; see the notes after them.", "structure": {"cell": {"a": 5.356, "c": 14.302}, "sites": [["Ca", "3a", 0, 0, 0], ["Sc", "3a", 0, 0, 0.2195], ["Sc", "3a", 0, 0, 0.7236], ["Ti", "3a", 0, 0, 0.5177], ["O", "9b", 0.0182, 0.3345, 0.1246], ["O", "9b", 0.0786, 0.7088, 0.2828]], "relaxed_in": "r²SCAN", "starting_structure": "a calculated one from the Alexandria database"}, "values": {"host_band_gap_eV": 5.21, "stable_charges": [1, -1], "further_charges_may_be_stable": true, "transition_levels": [{"charges": "+1/-1", "above_valence_band_eV": 0.91, "below_conduction_band_eV": 4.3}]}, "ground_state": {"method": "r²SCAN", "program": "our DFT code", "energy_above_hull_meV_per_atom": 74, "magnetic_order": "none"}, "notes_on_the_results": {"notes": ["VASP then ran HSE06 on four of the defect's structures and on the perfect cell, with the atoms held. Those are the states that were stable in r²SCAN or might become so, and the hybrid hasn't tested any other charge. The valence-band top is the perfect cell's highest level, moved by r²SCAN's step from its k-point to the true top, and the gap of 5.2 eV is HSE06's by our DFT code.", "As the Fermi level rises through the gap, the defect's charge goes from +1 to −1. (+1/−1) lies 0.91 eV above the valence-band top and 4.30 eV below the conduction-band bottom. It takes more than one electron at once, but there the charge 0 lies 0.03 eV higher, so near that a negative U isn't shown.", "Counting from the valence-band top, the study from r²SCAN's energies, in the same gap, has (+1/0) unsettled at 0.31 eV; (0/−1) at 1.16 eV. That study's energy at a charge of 0 isn't plain r²SCAN's, whose self-interaction tends to spread a carrier. The trapped hole's energy is taken from its orbital, as calculated in the same structure without that carrier.", "At a charge of −1, it has 6 O at 1.93 to 2.00 Å, where Ti had 6 O at 1.93 to 2.05 Å. At a charge of +1, it has 6 O at 1.80 to 2.03 Å, where Ti had 6 O at 1.93 to 2.05 Å, and lies 0.4 Å off the site, and two O have formed a bond of 1.54 Å.", "With self-interaction taken out, the study in r²SCAN traps a hole 1.16 eV from the valence-band top, at a charge of 0. Methods can differ by half an eV or more on such a carrier, even on one structure."]}, "run_times": {"this_property": ["Our DFT code, r²SCAN single point (10 atoms, 98 k-points): 8 s on 4 vCPUs (Intel Xeon).", "Our DFT code, HSE06 single point with band energies (10 atoms, 50 k-points, bands at 3 k-points): 33 s on 16 vCPUs (AMD EPYC).", "Our DFT code, r²SCAN single point with band energies (10 atoms, 196 k-points, bands at 4 k-points): 16 s on 4 vCPUs (AMD EPYC).", "Our DFT code, r²SCAN DFPT Γ-point phonons, permittivity and Born charges with their ground state (10 atoms, 98 k-points, further k-points of its own for the field's response): 20 s on 16 vCPUs (AMD EPYC).", "pydefect, finite-size charge corrections, 29 runs: 2 to 3 s each on 4 vCPUs (AMD EPYC), summing to 65 s.", "Its runs, timed or not, include those on the perfect crystal, and the semilocal search for the defect's structures."]}}